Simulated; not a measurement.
{"formula": "KCoO2", "space_group": "P4/nmm", "property": "dielectric response", "method": {"name": "r²SCAN+U (U = 2.3 eV on Co) finite displacements for the vibrations and the Born charges, by forces and Berry phases, and HSE06 perturbation theory for the electronic permittivity, at 0 K, in its magnetic order and averaged over that order's domains", "program": "dft", "known_error": "In our tests of this method on magnetic insulators in which HSE06 gave a value, most of them with a U, the electronic permittivity was typically 5% from the measured one (12 crystals, whose mean errors reached 10%), and the static one typically 7% (15, many measured at room temperature, whose mean errors reached 21%)."}, "notes": ["Perturbation theory here doesn't take r²SCAN with spin, so the electronic permittivity is HSE06's, on the same structure.", "The indices and the reflectance, at normal incidence, hold well below the gap and above the vibrations, and the polarisability is by Clausius and Mossotti's relation. A single permittivity is a mean over directions, and the single index and the reflectance follow from the mean electronic permittivity. The principal indices are listed lowest first, and the birefringence is their spread.", "Tensors have x along a and y in the plane of a and b, and a Born tensor is that of the atom at its site's listed position, with a row for each direction of the field. An element's sites are numbered in the structure's order.", "The listed frequencies are harmonic, at Γ and transverse, with each degenerate set given once. Stability away from Γ wasn't calculated.", "The remaining notes are on the crystal's structure and ground state.", "In our tests on oxides, the gap in r²SCAN with a U missed measured ones by 0.5 eV on average, and was about as often too wide as too narrow.", "r²SCAN+U can choose the wrong magnetic order, or give one to a crystal that really has none."], "caution": "The crystal's structure or ground state is in some doubt; see the notes after the results.", "structure": {"origin_choice": 2, "cell": {"a": 3.796, "c": 7.925}, "sites": [["K", "2c", 0.25, 0.25, 0.3436], ["Co", "2c", 0.25, 0.25, 0.9087], ["O", "2a", 0.75, 0.25, 0], ["O", "2c", 0.25, 0.25, 0.6899]], "relaxed_in": "r²SCAN+U (U = 2.3 eV on Co)", "starting_structure": "a measured one from the Crystallography Open Database"}, "values": {"static_permittivity": 8.45, "electronic_permittivity": 3.62, "ionic_permittivity": 4.82, "refractive_index": 1.9, "principal_refractive_indices": [1.877, 1.916, 1.916], "birefringence": 0.039, "reflectance_below_the_gap": 0.097, "electronic_polarisability_Å3_per_formula_unit": 6.36, "static_permittivity_tensor": [[8.32, 0, 0], [0, 8.32, 0], [0, 0, 8.69]], "electronic_permittivity_tensor": [[3.67, 0, 0], [0, 3.67, 0], [0, 0, 3.52]], "born_charges_e": [{"site": "K", "mean": 1.23, "tensor": [[1.15, 0, 0], [0, 1.15, 0], [0, 0, 1.38]]}, {"site": "Co", "mean": 2.37, "tensor": [[2.67, 0, 0], [0, 2.67, 0], [0, 0, 1.76]]}, {"site": "O1", "mean": -2.0, "tensor": [[-2.57, 0, 0], [0, -2.57, 0], [0, 0, -0.84]]}, {"site": "O2", "mean": -1.6, "tensor": [[-1.25, 0, 0], [0, -1.25, 0], [0, 0, -2.31]]}], "infrared_active_frequencies_cm-1": [125, 125, 264, 414, 440, 728], "permittivity_that_each_adds": [0.27, 1.49, 1.05, 1.79, 0.03, 0.2], "other_optical_frequencies_cm-1": [103, 146, 223, 232, 277, 292, 508, 779], "highest_polar_longitudinal_frequency_cm-1": 792}, "ground_state": {"method": "r²SCAN+U", "program": "dft", "energy_above_hull_meV_per_atom": 0, "magnetic_order": "antiferromagnetic", "kind_of_order_is_decided_in_this_method": false}, "notes_on_the_results": {"notes": ["Of the 4.82 that the ions add to the mean permittivity, 1.79 comes from the vibration at 414 cm⁻¹ (kinetic energy 77% O and 23% Co), 1.49 from that at 125 cm⁻¹ (69% K, 16% O and 15% Co) and 1.05 from that at 264 cm⁻¹ (84% O and 14% K). The lowest vibration that adds 0.1 or more is at 125 cm⁻¹ (56% K, 30% Co and 14% O), and adds 0.27. The polar vibrations' mean frequency, weighted by what each adds and taken over inverse squares, is 187 cm⁻¹.", "The lowest optical vibration's kinetic energy is 76% K and 19% O, and the highest one's 80% O and 20% Co.", "The structure's symmetry forbids piezoelectricity.", "For comparison, the crystal was relaxed again and calculated wholly in PBEsol, with a U of 3.32 eV on Co. Its volume there is 1.2% smaller. Its gap on the k-mesh is then 1.35 eV. That gives a mean electronic permittivity of 4.91 and a static one of 9.90, with the lowest vibration at 102 cm⁻¹. That relaxation, and any run in PBEsol with phonons or Berry phases, count in this record's times, but not in its values.", "The remaining notes are on the crystal's structure and ground state.", "An atom of Co has a shortest bond of 1.73 Å, against 1.91 in the starting structure.", "The magnetic order is undecided, since the states that were compared may fill their orbitals differently."]}, "run_times": {"this_property": ["r²SCAN+U finite-difference Γ-point phonons with their ground state (16 atoms, 72 k-points, spin-polarised): 88 s on 16 vCPUs (AMD EPYC).", "r²SCAN+U single point with Berry-phase polarisation, 12 runs (16 atoms, 144 k-points, spin-polarised): 10 to 32 s each on 16 vCPUs (AMD EPYC), summing to 4.6 min.", "HSE06 single point (16 atoms, 24 k-points, spin-polarised): 2.7 min on 16 vCPUs (AMD EPYC).", "HSE06 DFPT permittivity and Born charges with their ground state (16 atoms, 24 k-points, further k-points of its own for the field's response, spin-polarised): 2.1 min on 32 vCPUs (AMD EPYC).", "PBEsol+U single point, 5 runs (16 atoms, spin-polarised): from 7 s (24 k-points, light settings) to 31 s (200 k-points) on 4 vCPUs (AMD EPYC), summing to 69 s.", "PBEsol+U search for the lowest filling of the orbitals, 2 runs (16 atoms, 18 k-points, spin-polarised, light settings): 4 to 6 s each on 4 vCPUs (AMD EPYC).", "PBEsol+U relaxation (16 atoms, 36 k-points, spin-polarised, 6 steps): 22 s on 4 vCPUs (AMD EPYC).", "PBEsol+U single point with band energies, 2 runs (16 atoms, 200 k-points, spin-polarised): 10 s (bands at 25 k-points) and 14 s (bands at 73 k-points) on 16 vCPUs (AMD EPYC).", "PBEsol+U DFPT Γ-point phonons, permittivity and Born charges with their ground state (16 atoms, 96 k-points, further k-points of its own for the field's response, spin-polarised): 2.2 min on 16 vCPUs (AMD EPYC).", "Together these used 4.3 vCPU-hours."]}}